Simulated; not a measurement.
{"formula": "Na2SnSi2O7", "space_group": "P-1", "property": "relaxed structure and formation energy", "method": {"name": "r²SCAN", "program": "dft", "known_error": "On oxides and halides in our tests, it missed measured formation enthalpies by 0.07 eV per atom and volumes by 1% on average. Its competing phases and elements may have used any of our builds. Put on one zero, their energies agreed within 0.13 meV per atom in nine of ten, but about one magnetic run in fifty ended in another state."}, "notes": ["The values with spin–orbit coupling rest on a further run, with no atom moved. All the others leave it out.", "The hull is built from a list of measured and predicted phases of these elements, in the same method. Most of those were relaxed by a learned potential and then loosely by DFT, which in a few left the potential's cell as it was.", "A label such as Na1 counts that element's sites, in the structure's order.", "The formation energy is relative to bcc Na, grey Sn, diamond Si and O₂ molecules.", "Our list of phases has no other structure of this formula, so none was compared.", "The gap in r²SCAN is typically 20 to 30% too narrow, by our tests."], "structure": {"cell": {"a": 5.313, "b": 6.561, "c": 8.656, "alpha": 71.74, "beta": 86.82, "gamma": 85.62}, "sites": [["Na", "2i", 0.2311, 0.3471, 0.5024], ["Na", "2i", 0.2538, 0.1327, 0.9092], ["Sn", "2i", 0.2151, 0.7132, 0.7285], ["Si", "2i", 0.2244, 0.6393, 0.1438], ["Si", "2i", 0.3207, 0.939, 0.3362], ["O", "2i", 0.023, 0.4437, 0.739], ["O", "2i", 0.1234, 0.1306, 0.3451], ["O", "2i", 0.1339, 0.7182, 0.9584], ["O", "2i", 0.2775, 0.8749, 0.1687], ["O", "2i", 0.3019, 0.7199, 0.4905], ["O", "2i", 0.3866, 0.9961, 0.6855], ["O", "2i", 0.4776, 0.4911, 0.1922]], "relaxed_in": "r²SCAN", "before_relaxation": {"source": "a guess, made by putting other elements into another crystal's structure, and relaxing or resizing it with learned potentials", "space_group": "P-1", "cell": {"a": 5.35, "b": 6.548, "c": 8.747, "alpha": 70.92, "beta": 87.66, "gamma": 86.39}, "sites": [["Na", "2i", 0.234, 0.3466, 0.4977], ["Na", "2i", 0.2552, 0.1141, 0.8967], ["Sn", "2i", 0.2221, 0.7099, 0.7266], ["Si", "2i", 0.2242, 0.6425, 0.1434], ["Si", "2i", 0.3109, 0.9401, 0.3363], ["O", "2i", 0.0308, 0.4351, 0.7498], ["O", "2i", 0.1139, 0.1305, 0.3413], ["O", "2i", 0.1625, 0.7201, 0.9543], ["O", "2i", 0.2746, 0.8805, 0.1673], ["O", "2i", 0.2841, 0.7172, 0.4887], ["O", "2i", 0.3977, 0.9961, 0.676], ["O", "2i", 0.4655, 0.4878, 0.2092]]}}, "values": {"formation_energy_eV_per_atom": -2.525, "energy_above_hull_meV_per_atom": 0, "cohesive_energy_eV_per_atom": 5.41, "band_gap_eV": 4.51, "gap_is_direct": true, "least_direct_gap_eV": 4.51, "density_g_per_cm3": 3.87, "volume_Å3_per_atom": 11.9, "magnetic_order": "none", "formation_energy_with_spin_orbit_eV_per_atom": -2.523, "band_gap_with_spin_orbit_eV": 4.51, "least_direct_gap_with_spin_orbit_eV": 4.51, "dimensions_of_bonding": 3, "is_polar": false, "nearest_neighbours_Å": {"Si–O": 1.59, "Sn–O": 2.02, "Na–O": 2.35}, "neighbours": {"Na1": "8 O (6 at 2.37 to 2.51 and 2 at 2.83 to 2.89 Å)", "Na2": "8 O at 2.35 to 2.95 Å and 1 Si at 2.83 Å", "Sn": "6 O at 2.02 to 2.08 Å [SnO₆ octahedron, angles 83 to 98°]", "Si1 and Si2": "4 O at 1.59 to 1.67 Å [SiO₄ tetrahedron, angles 101 to 121°]", "O1": "1 Si at 1.63 Å, 1 Sn at 2.08 Å (Si–O–Sn 125°) and 3 Na (1 at 2.40, 1 at 2.50 and 1 at 2.51 Å)", "O2": "1 Si at 1.59 Å, 1 Sn at 2.03 Å (Si–O–Sn 146°) and 1 Na at 2.37 Å", "O3 and O6": "1 Si at 1.61 to 1.63 Å, 1 Sn at 2.02 to 2.05 Å (Si–O–Sn 134 to 146°) and 2 Na at 2.43 to 2.74 Å", "O4": "2 Si at 1.66 and 1.67 Å (131° apart) and 3 Na (1 at 2.35, 1 at 2.54 and 1 at 2.95 Å)", "O5": "1 Si at 1.63 Å, 1 Sn at 2.07 Å (Si–O–Sn 125°) and 3 Na (1 at 2.47, 1 at 2.49 and 1 at 2.89 Å)", "O7": "1 Si at 1.59 Å, 1 Sn at 2.04 Å (Si–O–Sn 175°) and 2 Na at 2.82 and 2.83 Å"}, "shortest_distances_of_other_pairs_Å": {"Si–Si": 3.03, "Na–Na": 3.04, "Sn–Si": 3.29, "Na–Sn": 3.31}, "lowest_mixture_of_other_formulas": [{"formula": "Na8SnSi6O18", "space_group": "R-3m", "share_of_atoms": 0.688, "formation_energy_eV_per_atom": -2.603, "structure_is_from": "the Materials Project"}, {"formula": "SnO2", "space_group": "P4_2/mnm", "share_of_atoms": 0.188, "formation_energy_eV_per_atom": -1.869, "structure_is_from": "the Materials Project"}, {"formula": "SiO2", "space_group": "P3_221", "share_of_atoms": 0.125, "formation_energy_eV_per_atom": -3.021, "structure_is_from": "the Materials Project"}], "energy_above_that_mixture_meV_per_atom": -7}, "notes_on_the_results": {"notes": ["DFT reaches this structure both by itself and after a learned potential has taken the relaxation's first steps. No distortion of lower symmetry was looked for, except any that an order of spins or orbitals brings, so the crystal may be unstable against one.", "Through its 8 O, Na1 shares faces with 1 Na and 1 Sn, edges with 2 Na, 2 Sn and 2 Si, and corners with 4 Na, 1 Sn and 4 Si. Through its 8 O, Na2 shares faces with 1 Na and 1 Si, edges with 2 Na, 2 Sn and 3 Si, and corners with 4 Na, 1 Sn and 2 Si. Through its 6 O, Sn shares a face with 1 Na, edges with 4 Na, and corners with 2 Na and 6 Si. Through its 4 O, Si1 shares a face with 1 Na, edges with 3 Na, and corners with 1 Na, 3 Sn and 1 Si (Si–O–Si 131°). Through its 4 O, Si2 shares edges with 2 Na, and corners with 5 Na, 3 Sn and 1 Si (Si–O–Si 131°).", "No moments survive from a start with parallel spins.", "The band gap is direct, at Γ."]}, "run_times": {"relaxation_and_ground_state": ["The learned potential PET-MAD, first guess at the structure, which DFT may not use (24 atoms): 18 s on 4 vCPUs (AMD EPYC).", "r²SCAN single point, 3 runs (24 atoms): from 7 s (45 k-points, spin-polarised) to 18 s (144 k-points) on 16 vCPUs, summing to 32 s.", "r²SCAN single point (24 atoms, 24 k-points): 18 s on 4 vCPUs (Intel Xeon).", "r²SCAN relaxation, 2 runs (24 atoms, 6 steps): 6 s (24 k-points) and 12 s (45 k-points) on 16 vCPUs (AMD EPYC).", "r²SCAN single point with band energies, 2 runs (24 atoms, 45 k-points): 6 s (bands at 7 k-points) and 14 s (bands at 100 k-points) on 16 vCPUs (AMD EPYC).", "r²SCAN+SOC single point with band energies (24 atoms, 24 k-points, bands at 12 k-points): 11 s on 16 vCPUs (AMD EPYC).", "Together these used 24 vCPU-minutes."]}}